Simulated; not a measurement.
{"formula": "Ti4Nb4Pt", "space_group": "Fmmm", "property": "relaxed structure and formation energy", "method": {"name": "r²SCAN", "program": "dft", "known_error": "On alloys and other crystals with few anions or none in our tests, it missed measured formation enthalpies by 0.05 eV per atom and volumes by 1.5% on average. Its competing phases and elements may have used any of our builds. Put on one zero, their energies agreed within 0.13 meV per atom in nine of ten, but about one magnetic run in fifty ended in another state."}, "notes": ["A learned potential took the relaxation's first steps, and DFT finished it. No distortion of lower symmetry was looked for, except any that an order of spins or orbitals brings, so the crystal may be unstable against one.", "The values with spin–orbit coupling rest on a further run, with no atom moved and the spins started along c. All the others leave it out.", "The hull is built from a list of measured and predicted phases of these elements, in the same method. Most of those were relaxed by a learned potential and then loosely by DFT, which in a few left the potential's cell as it was.", "In our tests the cohesive energies of 22 transition metals missed by 0.4 eV per atom on average, and a compound carries its elements' errors in proportion.", "The states at the Fermi level are averaged over about 0.1 eV.", "A label such as Ti1 counts that element's sites, in the structure's order.", "The formation energy is relative to ω-Ti (lower in r²SCAN than its usual form), bcc Nb and fcc Pt.", "Our list of phases has no other structure of this formula, so none was compared."], "caution": "Some of these results are doubtful; see the notes after them.", "structure": {"cell": {"a": 4.483, "b": 9.788, "c": 14.074}, "sites": [["Ti", "8h", 0, 0.3372, 0], ["Ti", "8i", 0, 0, 0.3284], ["Nb", "16m", 0, 0.1694, 0.1642], ["Pt", "4a", 0, 0, 0]], "relaxed_in": "r²SCAN", "before_relaxation": {"source": "a calculated one from the Alexandria database", "space_group": "Fmmm", "cell": {"a": 4.506, "b": 9.836, "c": 13.994}, "sites": [["Ti", "8h", 0, 0.34, 0], ["Ti", "8i", 0, 0, 0.3271], ["Nb", "16m", 0, 0.1703, 0.1641], ["Pt", "4a", 0, 0, 0]]}}, "values": {"formation_energy_eV_per_atom": -0.217, "energy_above_hull_meV_per_atom": 91, "cohesive_energy_eV_per_atom": 5.79, "band_gap_eV": 0.0, "states_at_fermi_level_per_eV_per_atom": 1.0, "unenhanced_sommerfeld_coefficient_mJ_per_K2_per_mol_of_atoms": 2.37, "density_g_per_cm3": 8.15, "volume_Å3_per_atom": 17.16, "magnetic_order": "antiferromagnetic", "kind_of_order_is_decided_in_this_method": true, "net_moment_μB_per_formula_unit": 0.0, "formation_energy_with_spin_orbit_eV_per_atom": -0.219, "band_gap_with_spin_orbit_eV": 0.0, "states_at_fermi_level_with_spin_orbit_per_eV_per_atom": 1.0, "dimensions_of_bonding": 3, "is_polar": false, "nearest_neighbours_Å": {"Nb–Nb": 2.74, "Ti–Pt": 2.75, "Ti–Nb": 2.79}, "neighbours": {"Ti1": "2 Pt at 2.75 Å, 5 Ti (2 at 2.82, 2 at 2.89 and 1 at 3.19 Å) and 6 Nb (2 at 2.83 and 4 at 3.22 Å)", "Ti2": "8 Nb (4 at 2.79, 2 at 2.84 and 2 at 3.24 Å), 4 Ti (2 at 2.89 and 2 at 3.15 Å) and 2 Pt at 3.30 Å", "Nb": "6 Nb (3 at 2.74 to 2.89 and 3 at 3.30 to 3.32 Å), 7 Ti (4 at 2.79 to 2.84 and 3 at 3.22 to 3.24 Å) and 1 Pt at 2.84 Å", "Pt": "10 Ti (4 at 2.75 and 6 at 3.30 Å) and 4 Nb at 2.84 Å"}, "lowest_mixture_of_other_formulas": [{"formula": "Ti3Pt", "space_group": "Pm-3n", "share_of_atoms": 0.444, "formation_energy_eV_per_atom": -0.694, "structure_is_from": "the Materials Project"}, {"formula": "Nb", "share_of_atoms": 0.444}, {"formula": "Ti", "share_of_atoms": 0.111}], "energy_above_that_mixture_meV_per_atom": 91}, "notes_on_the_results": {"notes": ["DFT often gives a metal weak moments that the real one lacks, so this one's may not be real."]}, "run_times": {"relaxation_and_ground_state": ["The learned potential PET-MAD, first guess at the structure, which DFT may not use (9 atoms): 12 s on 4 vCPUs (AMD EPYC).", "r²SCAN single point, 7 runs (9 atoms): from 16 s (240 k-points, light settings) to 84 s (240 k-points, spin-polarised, light settings) on 4 vCPUs (Intel Xeon), summing to 4.7 min.", "r²SCAN single point, 8 runs (spin-polarised): from 12 s to 86 s (both of those: 18 atoms, 120 k-points, light settings) on 16 vCPUs, summing to 4.9 min.", "r²SCAN relaxation, 3 runs (spin-polarised): from 31 s (9 atoms, 324 k-points, 6 steps) to 72 s (18 atoms, 324 k-points, 4 steps) on 16 vCPUs, summing to 2.2 min.", "r²SCAN single point, 8 runs (18 atoms, spin-polarised, light settings): from 44 s (120 k-points) to 2.8 min (128 k-points) on 16 vCPUs, summing to 13 min.", "r²SCAN single point with band energies (18 atoms, 324 k-points, bands at 147 k-points, spin-polarised): 94 s on 16 vCPUs (Intel Xeon).", "r²SCAN single point with density of states (18 atoms, 54 k-points, 432-point k-mesh for the density of states, spin-polarised): 48 s on 16 vCPUs (Intel Xeon).", "r²SCAN+SOC single point with density of states (18 atoms, 54 k-points, 432-point k-mesh for the density of states): 86 s on 16 vCPUs (AMD EPYC).", "Together these used 6.7 vCPU-hours."]}}